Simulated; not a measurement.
{"formula": "ZrTiCSe", "space_group": "P6_3mc", "property": "Bader charges", "method": {"name": "r²SCAN, with Bader's analysis of the density", "program": "our DFT code", "known_error": "In our tests on over 100 crystals, our DFT code's and VASP's mean charges of an element differed by 0.01 e in the median, and by about 0.3 e at most, in perchlorates, where our DFT code's match a calculation with all the electrons."}, "notes": ["A Bader charge is not an oxidation state: in a salt it's usually smaller, and in an alloy it also counts how the atoms share the space.", "Our own script averages the atoms' charges, and gives any maximum of the density on a bond between two like atoms of a non-metal or metalloid to those atoms.", "Electrons between the atoms, as in an electride, count as an atom's unless the density has a maximum there."], "structure": {"cell": {"a": 3.381, "c": 12.1}, "sites": [["Zr", "2b", "1/3", "2/3", 0], ["Ti", "2b", "1/3", "2/3", 0.311], ["C", "2a", 0, 0, 0.3972], ["Se", "2b", "1/3", "2/3", 0.6632]], "relaxed_in": "r²SCAN", "starting_structure": "a calculated one from the Open Quantum Materials Database"}, "values": {"mean_charges_e": {"Zr": 1.75, "Ti": 1.61, "C": -2.13, "Se": -1.24}, "mean_basin_volumes_Å3": {"Zr": 12.8, "Ti": 9.3, "C": 14.8, "Se": 22.9}}, "ground_state": {"method": "r²SCAN", "program": "our DFT code", "energy_above_hull_meV_per_atom": 28, "magnetic_order": "none"}, "run_times": {"this_property": ["Our DFT code, r²SCAN single point with Bader charges (8 atoms, 900 k-points): 27 s on 4 vCPUs (AMD EPYC)."]}}